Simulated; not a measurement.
{"formula": "Ti3Pt4Bi4", "space_group": "I-42m", "property": "band gap under pressure", "method": {"name": "r²SCAN, from cells of slightly less and more volume with the shape and atoms relaxed, at 0 K", "program": "dft", "known_error": "In our tests of r²SCAN on nine mostly stiff crystals without moments, the gap's dE/d ln V was on average 1.0 eV from the measured one and its dE/dP 7 meV per GPa, though a soft crystal's error per GPa can be many times that."}, "notes": ["The slopes leave out spin–orbit coupling, which can change them.", "The remaining notes are on the crystal's structure and ground state.", "Without spin–orbit coupling, the gap in r²SCAN of a compound of Pb, Bi or Po can be far wider than the real one, as it is in PbTe and Bi₂Te₃."], "caution": "Some of these results are doubtful; see the notes after them.", "structure": {"cell": {"a": 6.371, "c": 12.372}, "sites": [["Ti", "2a", 0, 0, 0], ["Ti", "4d", 0, 0.5, 0.25], ["Pt", "8i", 0.2249, 0.2249, 0.132], ["Bi", "4c", 0, 0.5, 0], ["Bi", "4e", 0, 0, 0.2779]], "relaxed_in": "r²SCAN", "starting_structure": "a calculated one from the Open Quantum Materials Database"}, "values": {"gap_slope_with_pressure_meV_per_GPa": 13.8, "gap_slope_with_log_volume_eV": -1.6, "least_direct_gap_slope_with_log_volume_eV": null, "hydrostatic_bulk_modulus_GPa": 116}, "ground_state": {"method": "r²SCAN", "program": "dft", "energy_above_hull_meV_per_atom": 50, "band_gap_eV": 0.48, "band_gap_with_spin_orbit_eV": 0.42, "magnetic_order": "none"}, "notes_on_the_results": {"notes": ["With 2% less and more volume (steps of 0.02 in ln V), and the shape and atoms relaxed, the pressure changes by +2.45 and −2.21 GPa, which is a bulk modulus of 116 GPa. Each 1% of volume changes a by 0.31% and c by 0.37%.", "The r²SCAN gap changes by +32 meV when squeezed and by −32 meV when stretched, so dE/d ln V is −1.60 eV and dE/dP is 13.8 meV per GPa.", "The least direct gap changes by +33 meV when squeezed and by −50 meV when stretched. Those make no single slope. The squeezed side alone gives a dE/d ln V of −1.66 eV and the stretched side −2.50, and neither counts as a result."]}, "run_times": {"this_property": ["r²SCAN relaxation in a fixed cell, 5 runs (11 atoms, 147 k-points): from 13 s to 28 s (both of those: 2 steps) on 16 vCPUs, summing to 96 s.", "r²SCAN single point with band energies, 3 runs (11 atoms, 5×5×5 k-mesh, bands at 34 k-points): 47 to 68 s each on 4 vCPUs (Intel Xeon), summing to 2.7 min.", "Together these used 36 vCPU-minutes."]}}